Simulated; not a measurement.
{"formula": "Fr2AmB2O7", "space_group": "C2/c", "property": "electric field gradients and quadrupole couplings", "method": {"name": "r²SCAN", "program": "dft", "known_error": "In our tests on 74 crystals, none a known magnet or with a U, 83 quadrupole couplings lay typically 10% from the measured ones, but small ones can be far off, and in four salts with nearly degenerate d orbitals Fe's Mössbauer splittings were mostly 1.6 to 3 times too large."}, "notes": ["The gradients are for atoms at rest. Vzz is the tensor's principal value of largest size. A coupling is the size of eQVzz/h, for the isotope's tabulated quadrupole moment Q (Stone, IAEA, INDC(NDS)-0833, 2021). A site's number counts its element's sites in the structure's order.", "Spin–orbit coupling is left out, which can move the gradients at and beside Am. In our tests it moved some heavy elements' by next to nothing, and Bi's in Bi₂Se₃ by over half.", "We haven't compared a gradient at Fr with measurement, so the known error doesn't cover it.", "The gradients are those of the magnetic state, whose order, uneven filling of the orbitals or slight distortion can give a site a gradient or an asymmetry that the structure's symmetry forbids. Where it makes a site's atoms differ, the largest is given. An NQR line leaves out the hyperfine field of that order, which would split it.", "The remaining notes are on the crystal's structure and ground state.", "Nearly all the compounds of Am and Fr from which the hull is built are copies of like elements' compounds, so a missing competing phase is likelier than usual.", "A partly filled 5f shell has several states in r²SCAN, and a calculation can end in one that is up to 0.1 eV per atom above the lowest, with another gap and another ranking of the magnetic orders. In our tests against measurement, r²SCAN bound trivalent americium too weakly, by about 0.8 eV for each Am atom, and tetravalent by 0.4. So it can make americium divalent where it really isn't.", "The ground state's moments on americium are the spins alone, without the orbital moments that spin–orbit coupling brings. In trivalent americium, the usual kind, the orbital moment cancels the spin, so americium may really have no moment.", "r²SCAN puts the filled 5f levels of americium too high and the empty ones too low, so the real gap may be much wider than r²SCAN's, as it was by 1.5 to 2 eV in our tests of three dioxides.", "r²SCAN can choose the wrong magnetic order, or give one to a crystal that really has none."], "caution": "Some of these results are doubtful; see the notes after them.", "values": {"sites": {"Fr": {"Vzz_1e21_V_per_m2": -20.0, "asymmetry": 0.99}, "Am": {"Vzz_1e21_V_per_m2": null}, "B": {"Vzz_1e21_V_per_m2": 2.46, "asymmetry": 0.46, "Vzz_axis": "at 90° to its shortest bond (to O)", "isotope": "11B", "quadrupole_coupling_size_MHz": 2.42, "highest_NQR_line_MHz": 1.25}, "O1": {"Vzz_1e21_V_per_m2": 9.86, "asymmetry": 0.63, "isotope": "17O", "quadrupole_coupling_size_MHz": 6.11, "highest_NQR_line_MHz": 1.72}, "O2": {"Vzz_1e21_V_per_m2": 5.39, "asymmetry": 0.62, "isotope": "17O", "quadrupole_coupling_size_MHz": 3.34, "highest_NQR_line_MHz": 0.941}, "O3": {"Vzz_1e21_V_per_m2": 5.19, "asymmetry": 0.74, "isotope": "17O", "quadrupole_coupling_size_MHz": 3.22, "highest_NQR_line_MHz": 0.888}, "O4": {"Vzz_1e21_V_per_m2": 4.88, "asymmetry": 0.11, "isotope": "17O", "quadrupole_coupling_size_MHz": 3.02, "highest_NQR_line_MHz": 0.903}}}, "structure": {"cell": {"a": 13.357, "b": 5.37, "c": 13.513, "beta": 117.33}, "sites": [["Fr", "8f", 0.0995, 0.2188, 0.6504], ["Am", "4c", 0.25, 0.25, 0], ["B", "8f", 0.0889, 0.2619, 0.352], ["O", "4e", 0, 0.1814, 0.25], ["O", "8f", 0.1213, 0.5036, 0.3663], ["O", "8f", 0.1342, 0.0785, 0.4296], ["O", "8f", 0.1871, 0.3018, 0.09]], "relaxed_in": "r²SCAN", "starting_structure": "a guess, made by putting other elements into another crystal's structure, with its cell estimated from like compounds, by learned potentials and a fit to DFT's volumes"}, "ground_state": {"method": "r²SCAN", "program": "dft", "energy_above_hull_meV_per_atom": 0, "magnetic_order": "ferromagnetic", "kind_of_order_is_decided_in_this_method": false}, "notes_on_the_results": {"notes": ["In 10²¹ V/m², Vzz comes out as +159 (asymmetry 0.10) at Am. That isn't given as a value, since the f shell may be partly filled, and this calculation can't be relied on for which of its orbitals are filled.", "By Löwdin's projections, B's p orbital along the axis of Vzz holds 0.56 electrons, and the two across it 0.63 each on average. These counts move charge from anions to cations, so they compare only between sites with like neighbours, and to about 0.03 electron. In our tests an imbalance of under 0.2 electron followed the gradient poorly.", "Where the asymmetry is near 1, Vzz's sign and axis say little.", "The remaining notes are on the crystal's structure and ground state.", "The magnetic order is undecided, since the lowest states are too close to rank with confidence."]}, "run_times": {"this_property": ["r²SCAN single point with electric field gradients (24 atoms, 120 k-points, spin-polarised): 1.7 min on 16 vCPUs (Intel Xeon).", "r²SCAN single point (24 atoms, 120 k-points, spin-polarised): 2.1 min on 16 vCPUs (Intel Xeon).", "Together these used 60 vCPU-minutes."]}}